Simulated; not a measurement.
{"formula": "Ca5In2P6", "space_group": "Pbam", "property": "elastic stiffness", "method": {"name": "r²SCAN, from the stresses under strains of about 1% with the atoms relaxed, at 0 K", "program": "dft", "known_error": "In our tests of r²SCAN on semiconductors and insulators without moments, the bulk modulus was typically 6% from the measured one (167 crystals), and the shear modulus 4%, mostly too high (57)."}, "notes": ["The constants are the independent ones, in Voigt's notation, with x along a and y in the plane of a and b.", "The first three moduli are a polycrystal's, as Hill's means of Reuss's and Voigt's bounds, and they give the sound speeds and the Debye temperature. The hydrostatic bulk modulus is a single crystal's, in the limit of zero pressure. The minimum conductivity is Cahill's estimate of what vibrations alone would carry in the same solid fully disordered, at high temperature, and isn't the crystal's.", "An elastically stable crystal can still have unstable vibrations."], "structure": {"cell": {"a": 11.22, "b": 13.04, "c": 4.158}, "sites": [["Ca", "2a", 0, 0, 0], ["Ca", "4g", 0.0883, 0.2528, 0], ["Ca", "4g", 0.1809, 0.5101, 0], ["In", "4h", 0.1667, 0.7154, 0.5], ["P", "4g", 0.1602, 0.826, 0], ["P", "4h", 0.0248, 0.4159, 0.5], ["P", "4h", 0.1518, 0.0991, 0.5]], "relaxed_in": "r²SCAN", "starting_structure": "a calculated one from the Alexandria database"}, "values": {"bulk_modulus_GPa": 58.1, "shear_modulus_GPa": 37.8, "young_modulus_GPa": 93.3, "poisson_ratio": 0.23, "elastically_stable": true, "elastic_constants_GPa": {"C11": 119, "C12": 23.1, "C13": 27.0, "C22": 110, "C23": 35.4, "C33": 124, "C44": 34.9, "C55": 27.7, "C66": 40.8}, "density_g_per_cm3": 3.36, "hydrostatic_bulk_modulus_GPa": 58.0, "bulk_modulus_bounds_GPa": [58.0, 58.3], "shear_modulus_bounds_GPa": [37.2, 38.5], "universal_anisotropy_index": 0.19, "bulk_over_shear_modulus": 1.54, "young_moduli_along_x_y_z_GPa": [110, 98.2, 110], "linear_compressibilities_along_x_y_z_per_TPa": [6.1, 6.19, 4.96], "longitudinal_sound_speed_km_per_s": 5.68, "transverse_sound_speed_km_per_s": 3.36, "mean_sound_speed_km_per_s": 3.72, "debye_temperature_K": 387, "minimum_lattice_thermal_conductivity_W_per_m_K": 0.84}, "ground_state": {"method": "r²SCAN", "program": "dft", "energy_above_hull_meV_per_atom": 6, "magnetic_order": "none"}, "notes_on_the_results": {"notes": ["The remaining notes are on the crystal's structure and ground state.", "At its size, the gap in r²SCAN is typically 20 to 40% too narrow, by our tests, and can be under half the real one."]}, "run_times": {"this_property": ["r²SCAN relaxation in a fixed cell for the elastic constants, 7 runs (26 atoms, 80 k-points): from 34 s to 70 s (both of those: 5 steps) on 16 vCPUs (AMD EPYC), summing to 6.4 min.", "r²SCAN single point for the elastic constants (26 atoms, 80 k-points): 18 s on 16 vCPUs (AMD EPYC).", "Together these used 1.8 vCPU-hours."]}}